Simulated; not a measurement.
{"formula": "La4RuAg2", "space_group": "C2/m", "property": "Bader charges", "method": {"name": "r²SCAN, with Bader's analysis of the density", "program": "our DFT code", "known_error": "In our tests on over 100 crystals, our DFT code's and VASP's mean charges of an element differed by 0.01 e in the median, and by about 0.3 e at most, in perchlorates, where our DFT code's match a calculation with all the electrons."}, "notes": ["Sites are numbered by element in the order of the structure's list, and are given only where an element's atoms differ by 0.05 e or more.", "A Bader charge is not an oxidation state: in a salt it's usually smaller, and in an alloy it also counts how the atoms share the space.", "Our own script averages the atoms' charges, and gives any maximum of the density on a bond between two like atoms of a non-metal or metalloid to those atoms.", "Electrons between the atoms, as in an electride, count as an atom's unless the density has a maximum there."], "structure": {"cell": {"a": 14.552, "b": 4.916, "c": 6.08, "beta": 105.56}, "sites": [["La", "4i", 0.1385, 0, 0.7791], ["La", "4i", 0.4152, 0, 0.7396], ["Ru", "2a", 0, 0, 0], ["Ag", "4i", 0.2276, 0, 0.3329]], "relaxed_in": "r²SCAN", "starting_structure": "a calculated one from the Alexandria database"}, "values": {"mean_charges_e": {"La": 1.04, "Ru": -1.84, "Ag": -1.16}, "charges_of_unlike_sites_e": {"La1": 1.13, "La2": 0.95}, "mean_basin_volumes_Å3": {"La": 29.3, "Ru": 31.6, "Ag": 30.4}}, "ground_state": {"method": "r²SCAN", "program": "our DFT code", "energy_above_hull_meV_per_atom": 60, "magnetic_order": "none"}, "run_times": {"this_property": ["Our DFT code, r²SCAN single point with Bader charges (7 atoms, 420 k-points): 16 s on 16 vCPUs (AMD EPYC)."]}}